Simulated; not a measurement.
{"formula": "LaYSbAs", "space_group": "R3m", "property": "relaxed structure and formation energy", "method": {"name": "r²SCAN+rVV10", "program": "dft"}, "notes": ["A learned potential took the relaxation's first steps, and DFT finished it. No distortion of lower symmetry was looked for, except any that an order of spins or orbitals brings, so the crystal may be unstable against one.", "The values with spin–orbit coupling rest on a further run, with no atom moved. All the others leave it out.", "The hull is built from a list of measured and predicted phases of these elements, in the same method. Most of those were relaxed by a learned potential and then loosely by DFT, which in a few left the potential's cell as it was.", "In our tests the cohesive energies of 22 transition metals missed by 0.4 eV per atom on average, and a compound carries its elements' errors in proportion.", "The states at the Fermi level are averaged over about 0.1 eV.", "Our list of phases has no other structure of this formula, so none was compared."], "values": {"formation_energy_eV_per_atom": -1.62, "energy_above_hull_meV_per_atom": 55, "cohesive_energy_eV_per_atom": 5.23, "band_gap_eV": 0.0, "states_at_fermi_level_per_eV_per_atom": 0.1, "unenhanced_sommerfeld_coefficient_mJ_per_K2_per_mol_of_atoms": 0.23, "density_g_per_cm3": 5.99, "volume_Å3_per_atom": 29.4, "magnetic_order": "none", "formation_energy_with_spin_orbit_eV_per_atom": -1.623, "band_gap_with_spin_orbit_eV": 0.0, "states_at_fermi_level_with_spin_orbit_per_eV_per_atom": 0.11, "dimensions_of_bonding": 3, "is_polar": true, "nearest_neighbours_Å": {"Y–As": 2.98, "La–As": 3.07, "Y–Sb": 3.09}, "neighbours": {"La": "3 As at 3.07 Å and 3 Sb at 3.22 Å", "Y": "3 As at 2.98 Å and 3 Sb at 3.09 Å", "Sb": "3 Y at 3.09 Å and 3 La at 3.22 Å", "As": "3 Y at 2.98 Å and 3 La at 3.07 Å [AsY₃La₃ octahedron, angles 88 to 94°]"}, "lowest_mixture_of_other_formulas": [{"formula": "YAs", "space_group": "Fm-3m", "share_of_atoms": 0.5, "formation_energy_eV_per_atom": -1.831, "structure_is_from": "the Materials Project"}, {"formula": "LaSb", "space_group": "Fm-3m", "share_of_atoms": 0.5, "formation_energy_eV_per_atom": -1.52, "structure_is_from": "the Materials Project"}], "energy_above_that_mixture_meV_per_atom": 55}, "structure": {"cell": {"a": 4.356, "c": 21.469}, "sites": [["La", "3a", 0, 0, 0], ["Y", "3a", 0, 0, 0.4897], ["Sb", "3a", 0, 0, 0.2399], ["As", "3a", 0, 0, 0.7485]], "relaxed_in": "r²SCAN+rVV10", "before_relaxation": {"source": "a calculated one from the Alexandria database", "space_group": "R3m", "cell": {"a": 4.37, "c": 21.526}, "sites": [["La", "3a", 0, 0, 0], ["Y", "3a", 0, 0, 0.4893], ["Sb", "3a", 0, 0, 0.2399], ["As", "3a", 0, 0, 0.7482]]}}, "notes_on_the_results": {"notes": ["Through its 3 As, La shares edges with 3 Y, and corners with 6 La (La–As–La 90°) and 3 Y. Through its 3 As, Y shares edges with 3 La, and corners with 3 La and 6 Y (Y–As–Y 94°). That count leaves out Sb.", "The formation energy is relative to double hcp La, hcp Y (ferromagnetic in r²SCAN+rVV10, unlike the real metal; the moments lower that metal by about 40 meV per Y atom), rhombohedral Sb and grey As.", "No lower state came from starting with parallel spins.", "It has no gap, as the valence and conduction bands overlap, by at least 0.49 eV.", "With spin–orbit coupling it has no gap, as the valence and conduction bands overlap by at least 0.66 eV. Without it there is none, as they overlap by at least 0.49 eV. The two overlaps come from different k-points, so a change in them needn't all be the coupling's."], "on_the_method": {"known_error": "On compounds with a large volume per atom in our tests, it missed measured formation enthalpies by 0.06 eV per atom and volumes by 1.7% on average. Its competing phases and elements may have used any of our builds. Put on one zero, their energies agreed within 0.13 meV per atom in nine of ten, but about one magnetic run in fifty ended in another state."}}, "run_times": {"relaxation_and_ground_state": ["The learned potential PET-MAD, first guess at the structure, which DFT may not use (4 atoms): 15 s on 4 vCPUs (AMD EPYC).", "r²SCAN+rVV10 single point, 4 runs (4 atoms): from 8 s (256 k-points, light settings) to 19 s (256 k-points, spin-polarised, light settings) on 4 vCPUs (AMD EPYC), summing to 48 s.", "r²SCAN+rVV10 relaxation (4 atoms, 392 k-points, 5 steps): 21 s on 4 vCPUs (AMD EPYC).", "r²SCAN+rVV10 relaxation (4 atoms, 2,048 k-points, 6 steps): 21 s on 16 vCPUs (AMD EPYC).", "r²SCAN+rVV10 single point with band energies, 2 runs (4 atoms, 392 k-points): 11 s (bands at 8 k-points) and 28 s (bands at 180 k-points) on 4 vCPUs (AMD EPYC).", "r²SCAN+rVV10 single point with band energies (4 atoms, 392 k-points, bands at 663 k-points): 14 s on 16 vCPUs (AMD EPYC).", "r²SCAN+rVV10 single point with density of states (4 atoms, 1,323 k-points): 34 s on 4 vCPUs (AMD EPYC).", "r²SCAN+rVV10+SOC single point with density of states (4 atoms, 1,323 k-points): 24 s on 16 vCPUs (AMD EPYC).", "r²SCAN+rVV10+SOC single point with band energies (4 atoms, 1,323 k-points, bands at 10 k-points): 19 s on 16 vCPUs (AMD EPYC).", "Together these used 31 vCPU-minutes."]}}